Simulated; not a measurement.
{"formula": "Tl3Mn2GeCl9", "space_group": "P-3m1", "property": "relaxed structure and formation energy", "method": {"name": "r²SCAN+U+rVV10 (U = 1.7 eV on Mn)", "program": "our DFT code", "known_error": "On oxides and halides with a U in our tests, it missed measured formation enthalpies by 0.03 eV per atom and volumes by 2% on average. Its competing phases and elements may have used any of our builds. Put on one zero, their energies agreed within 0.13 meV per atom in nine of ten, but about one magnetic run in fifty ended in another state."}, "notes": ["A learned potential took the relaxation's first steps, and DFT finished it. No distortion of lower symmetry was looked for, except any that an order of spins or orbitals brings, so the crystal may be unstable against one.", "The values with spin–orbit coupling rest on a further run, with no atom moved and the spins started along c. All the others leave it out. In our tests on six compounds, our DFT code and VASP differed by 0.01 eV per atom on average in the coupling's effect on the formation energy.", "The hull is built from a list of measured and predicted phases of these elements, in the same method. Most of those were relaxed by a learned potential and then loosely by DFT, which in a few left the potential's cell as it was.", "The energies of the metals with a U, and of O₂, F₂ and Cl₂, each have a shift that is fitted to measured formation enthalpies.", "A label such as Tl1 counts that element's sites, in the structure's order.", "The formation energy is relative to hcp Tl, Mn's fitted energy, diamond Ge and Cl₂'s fitted energy.", "Our list of phases has no other structure of this formula, so none was compared.", "In our tests on five chlorides and bromides, the gap in r²SCAN with a U was up to 1.5 eV too narrow.", "With spin–orbit coupling a gap in r²SCAN+U+rVV10 is usually too narrow, so it needn't be nearer the real one than the gap without.", "r²SCAN+U+rVV10 can choose the wrong magnetic order, or give one to a crystal that really has none."], "structure": {"cell": {"a": 7.139, "c": 8.756}, "sites": [["Tl", "1a", 0, 0, 0], ["Tl", "2d", "1/3", "2/3", 0.3343], ["Mn", "2d", "1/3", "2/3", 0.8394], ["Ge", "1b", 0, 0, 0.5], ["Cl", "3e", 0.5, 0, 0], ["Cl", "6i", 0.1702, 0.8298, 0.6724]], "relaxed_in": "r²SCAN+U+rVV10 (U = 1.7 eV on Mn)", "before_relaxation": {"source": "a calculated one from the Alexandria database", "space_group": "P-3m1", "cell": {"a": 7.236, "c": 8.894}, "sites": [["Tl", "1a", 0, 0, 0], ["Tl", "2d", "1/3", "2/3", 0.322], ["Mn", "2d", "1/3", "2/3", 0.8364], ["Ge", "1b", 0, 0, 0.5], ["Cl", "3e", 0.5, 0, 0], ["Cl", "6i", 0.1705, 0.8295, 0.6744]]}}, "values": {"formation_energy_eV_per_atom": -1.292, "energy_above_hull_meV_per_atom": 40, "band_gap_eV": 3.1, "gap_is_direct": false, "least_direct_gap_eV": 3.26, "density_g_per_cm3": 4.79, "volume_Å3_per_atom": 25.77, "magnetic_order": "antiferromagnetic", "kind_of_order_is_decided_in_this_method": true, "net_moment_μB_per_formula_unit": 0.0, "formation_energy_with_spin_orbit_eV_per_atom": -1.251, "band_gap_with_spin_orbit_eV": 2.77, "dimensions_of_bonding": 3, "is_polar": false, "nearest_neighbours_Å": {"Mn–Cl": 2.49, "Ge–Cl": 2.59, "Tl–Cl": 3.56}, "neighbours": {"Tl1": "12 Cl (6 at 3.56 and 6 at 3.57 Å) [TlCl₁₂ cuboctahedron]", "Tl2": "12 Cl (6 at 3.57 and 6 at 3.58 Å) [TlCl₁₂ cuboctahedron]", "Mn": "6 Cl at 2.49 Å [MnCl₆ octahedron]", "Ge": "6 Cl at 2.59 Å [GeCl₆ octahedron]", "Cl1": "2 Mn at 2.49 Å (180° apart) and 4 Tl (2 at 3.57 and 2 at 3.58 Å)", "Cl2": "1 Mn at 2.49 Å, 1 Ge at 2.59 Å (Mn–Cl–Ge 180°) and 4 Tl (1 at 3.56, 2 at 3.57 and 1 at 3.58 Å)"}, "lowest_mixture_of_other_formulas": [{"formula": "TlMnCl3", "space_group": "Pnma", "share_of_atoms": 0.667, "formation_energy_eV_per_atom": -1.48, "structure_is_from": "the Materials Project"}, {"formula": "TlGeCl3", "space_group": "P2_1/m", "share_of_atoms": 0.333, "formation_energy_eV_per_atom": -1.033, "structure_is_from": "Alexandria"}], "energy_above_that_mixture_meV_per_atom": 40}, "notes_on_the_results": {"notes": ["Through its 12 Cl, Tl1 shares faces with 6 Tl, 6 Mn and 2 Ge, and corners with 12 Tl. Through its 12 Cl, Tl2 shares faces with 6 Tl, 5 Mn and 3 Ge, and corners with 12 Tl. Through its 6 Cl, Mn shares faces with 8 Tl, and corners with 3 Mn (Mn–Cl–Mn 180°) and 3 Ge. Through its 6 Cl, Ge shares faces with 8 Tl, and corners with 6 Mn.", "Occupations of the d shells' natural orbitals, out of 1 for each spin, with U = 1.7 eV on Mn: Mn, majority 1.00 × 3, 0.99 × 2 and minority 0.10 × 2, 0.03 × 3.", "The band gap is indirect, from K to L. The least direct gap lies at L."]}, "run_times": {"relaxation_and_ground_state": ["The learned potential PET-OMat, first guess at the structure, which DFT may not use (15 atoms): 9 s on 4 vCPUs (AMD EPYC).", "Our DFT code, r²SCAN+U+rVV10 single point, 4 runs (15 atoms, spin-polarised): from 8 s to 23 s (both of those: 36 k-points, light settings) on 4 vCPUs, summing to 53 s.", "Our DFT code, r²SCAN+U+rVV10 single point, 6 runs (30 atoms, spin-polarised, light settings): from 6 s (18 k-points) to 16 s (24 k-points) on 16 vCPUs, summing to 75 s.", "Our DFT code, r²SCAN+U+rVV10 relaxation, 3 runs (15 atoms, spin-polarised): from 10 s (36 k-points, 6 steps) to 27 s (135 k-points, 4 steps) on 16 vCPUs (Intel Xeon), summing to 52 s.", "Our DFT code, r²SCAN+U+rVV10 single point with band energies, 2 runs (15 atoms, 135 k-points, spin-polarised): 24 s (bands at 26 k-points) and 29 s (bands at 11 k-points) on 16 vCPUs (Intel Xeon).", "Our DFT code, r²SCAN+U+rVV10 single point with band energies (15 atoms, 18 k-points, bands at 9 k-points, spin-polarised): 33 s on 4 vCPUs (Intel Xeon).", "Our DFT code, r²SCAN+U+rVV10+SOC single point with band energies, 2 runs (15 atoms, 18 k-points): 15 s (bands at 9 k-points) and 48 s (with a search for the band edges over many further k-points) on 16 vCPUs (Intel Xeon).", "Together these used 71 vCPU-minutes."]}}